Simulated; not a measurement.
{"formula": "CaAu9Bi2", "space_group": "P6_3/mmc", "property": "Mössbauer parameters", "of": {"nucleus": "197Au"}, "method": {"name": "r²SCAN", "program": "dft", "known_error": "Those of linear gold(I) were 11 to 38% too small, and those of square-planar gold(III) up to 1.9 mm/s off, most of all where the measured one is near zero."}, "notes": ["Spin–orbit coupling is left out, which can move the gradients at and beside Au and Bi. In our tests it moved some heavy elements' by next to nothing, and Bi's in Bi₂Se₃ by over half."], "values": {"sites": {"Au1": {"isomer_shift_mm_per_s": null, "quadrupole_splitting_mm_per_s": -2.32, "Vzz_1e21_V_per_m2": -21.9, "asymmetry": 0, "Vzz_axis": "along c"}, "Au2": {"isomer_shift_mm_per_s": null, "quadrupole_splitting_mm_per_s": -2.88, "Vzz_1e21_V_per_m2": -27.2, "asymmetry": 0, "Vzz_axis": "along c"}, "Au3": {"isomer_shift_mm_per_s": null, "quadrupole_splitting_mm_per_s": -3.34, "Vzz_1e21_V_per_m2": -31.5, "asymmetry": 0, "Vzz_axis": "along c"}, "Au4": {"isomer_shift_mm_per_s": null, "quadrupole_splitting_mm_per_s": -2.49, "Vzz_1e21_V_per_m2": -22.8, "asymmetry": 0.43, "Vzz_axis": "at 32° to its shortest bond (to Au)"}}}, "structure": {"cell": {"a": 5.593, "c": 18.719}, "sites": [["Ca", "2c", "1/3", "2/3", 0.25], ["Au", "2a", 0, 0, 0], ["Au", "2b", 0, 0, 0.25], ["Au", "2d", "1/3", "2/3", 0.75], ["Au", "12k", 0.1676, 0.3352, 0.6265], ["Bi", "4f", "1/3", "2/3", 0.0287]], "relaxed_in": "r²SCAN", "starting_structure": "a calculated one from the Alexandria database"}, "ground_state": {"method": "r²SCAN", "program": "dft", "energy_above_hull_meV_per_atom": 34, "magnetic_order": "none"}, "notes_on_the_results": {"notes": ["The parameters are for atoms at rest. Velocities are for the γ ray of 77.3 keV. The splitting has the sign of eQVzz, for the ground level's tabulated quadrupole moment Q of +547 mb (Stone, IAEA, INDC(NDS)-0833, 2021). A site's number counts its element's sites in the structure's order.", "At Au1 the isomer shift comes out as +0.62 mm/s.", "At Au2 the isomer shift comes out as +1.51 mm/s.", "At Au3 the isomer shift comes out as +1.53 mm/s.", "At Au4 the isomer shift comes out as +0.64 mm/s.", "By Löwdin's projections in the DFT code, Au2's d orbitals hold 9.77 electrons, and dxy + dx²−y² − (dxz + dyz)/2 − dz² is +0.03, with z along the axis of Vzz; Au3's d orbitals hold 9.75 electrons, and dxy + dx²−y² − (dxz + dyz)/2 − dz² is +0.04, with z along the axis of Vzz; Au4's d orbitals hold 9.74 electrons, and dxy + dx²−y² − (dxz + dyz)/2 − dz² is +0.03, with z along the axis of Vzz. These counts move charge from anions to cations, so they compare only between sites with like neighbours, and to about 0.03 electron. A positive imbalance makes Vzz more positive, but uneven p orbitals, which aren't counted, often outweigh it.", "The isomer shift is against a source in Pt, from the density at the nucleus by a straight line that is fitted to the measured shifts of 12 sites. It misses those by nearly a fifth of their range, so the shift isn't given as a value."]}, "run_times": {"this_property": ["r²SCAN single point with electric field gradients (24 atoms, 576 k-points): 3.2 min on 4 vCPUs (Intel Xeon).", "r²SCAN single point with electric field gradients on a coarser k-mesh as a check (24 atoms, 243 k-points): 2.2 min on 4 vCPUs (Intel Xeon).", "r²SCAN single point (24 atoms, 243 k-points): 61 s on 16 vCPUs (Intel Xeon).", "Together these used 38 vCPU-minutes."]}}